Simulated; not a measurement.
{"formula": "CaY4S7", "space_group": "Cm", "property": "dielectric response", "method": {"name": "r²SCAN perturbation theory, at 0 K", "program": "dft", "known_error": "In our tests against measurements, in r²SCAN, electronic permittivities of main-group and closed-shell compounds were typically 4% too high (65 crystals), and static ones from 20 to 40 were 16% off (20, mostly measured at room temperature)."}, "notes": ["In our tests on crystals that have gaps under 1.5 eV and no Pb or Bi, the electronic permittivity was up to 40% off.", "The indices and the reflectance, at normal incidence, hold well below the gap and above the vibrations, and the polarisability is by Clausius and Mossotti's relation. A single permittivity is a mean over directions, and the single index and the reflectance follow from the mean electronic permittivity. The principal indices are listed lowest first, and the birefringence is their spread.", "Tensors have x along a and y in the plane of a and b, and a Born tensor is that of the atom at its site's listed position, with a row for each direction of the field. An element's sites are numbered in the structure's order.", "The listed frequencies are harmonic, at Γ and transverse, with each degenerate set given once. Stability away from Γ wasn't calculated.", "The static permittivity is for a cell that keeps its shape, so it leaves out any part from a piezoelectric strain.", "The remaining notes are on the crystal's structure and ground state.", "The gap in r²SCAN is typically 20 to 30% too narrow, by our tests."], "values": {"static_permittivity": 21.8, "electronic_permittivity": 6.02, "ionic_permittivity": 15.8, "refractive_index": 2.45, "principal_refractive_indices": [2.39, 2.46, 2.507], "birefringence": 0.117, "reflectance_below_the_gap": 0.177, "electronic_polarisability_Å3_per_formula_unit": 41.6, "static_permittivity_tensor": [[19.3, 0, 7.4], [0, 17.0, 0], [7.4, 0, 29.1]], "electronic_permittivity_tensor": [[5.98, 0, -0.14], [0, 6.29, 0], [-0.14, 0, 5.78]], "born_charges_e": [{"site": "Ca", "mean": 2.5, "tensor": [[2.74, 0, 0.01], [0, 2.29, 0], [-0.13, 0, 2.46]]}, {"site": "Y1", "mean": 3.88, "tensor": [[4.42, 0, -0.86], [0, 3.99, 0], [-0.43, 0, 3.25]]}, {"site": "Y2", "mean": 3.88, "tensor": [[3.77, 0, 0.24], [0, 4.25, 0], [0.21, 0, 3.62]]}, {"site": "Y3", "mean": 3.85, "tensor": [[3.77, 0, -0.01], [0, 4.39, 0], [-0.01, 0, 3.39]]}, {"site": "Y4", "mean": 3.79, "tensor": [[3.33, 0, 0.04], [0, 4.46, 0], [-0.31, 0, 3.57]]}, {"site": "S1", "mean": -2.54, "tensor": [[-2.68, 0, -0.06], [0, -2.33, 0], [-0.06, 0, -2.61]]}, {"site": "S2", "mean": -2.49, "tensor": [[-2.6, 0, 0.16], [0, -2.37, 0], [0.25, 0, -2.49]]}, {"site": "S3", "mean": -2.56, "tensor": [[-2.17, 0, 0.25], [0, -2.47, 0], [0.34, 0, -3.03]]}, {"site": "S4", "mean": -2.57, "tensor": [[-2.7, 0, -0.39], [0, -3.05, 0], [-0.51, 0, -1.96]]}, {"site": "S5", "mean": -2.62, "tensor": [[-2.66, 0, 0.29], [0, -3.14, 0], [0.43, 0, -2.07]]}, {"site": "S6", "mean": -2.52, "tensor": [[-2.63, 0, -0.35], [0, -2.98, 0], [-0.54, 0, -1.96]]}, {"site": "S7", "mean": -2.6, "tensor": [[-2.6, 0, 0.68], [0, -3.03, 0], [0.76, 0, -2.16]]}], "infrared_active_frequencies_cm-1": [39, 57, 80, 93, 98, 113, 127, 132, 134, 140, 160, 166, 190, 194, 199, 200, 211, 211, 217, 219, 220, 231, 236, 240, 256, 260, 270, 276, 295, 308, 311, 327, 333], "permittivity_that_each_adds": [6.58, 0.03, 0.01, 0.01, 0.28, 0.29, 0.04, 0.02, 0.07, 0.16, 1.23, 0.02, 0.12, 0.43, 0.06, 1.28, 0.39, 1.06, 1.37, 0.14, 0.0, 0.74, 0.0, 0.43, 0.25, 0.04, 0.01, 0.29, 0.32, 0.04, 0.01, 0.03, 0.03], "other_optical_frequencies_cm-1": [], "highest_polar_longitudinal_frequency_cm-1": 363}, "structure": {"cell": {"a": 12.869, "b": 3.837, "c": 11.657, "beta": 104.87}, "sites": [["Ca", "2a", 0, 0, 0], ["Y", "2a", 0.1199, 0, 0.4189], ["Y", "2a", 0.2278, 0, 0.8439], ["Y", "2a", 0.4252, 0, 0.6193], ["Y", "2a", 0.8138, 0, 0.2283], ["S", "2a", 0.0755, 0, 0.632], ["S", "2a", 0.1613, 0, 0.2073], ["S", "2a", 0.3682, 0, 0.0683], ["S", "2a", 0.4616, 0, 0.3711], ["S", "2a", 0.6067, 0, 0.9023], ["S", "2a", 0.7786, 0, 0.4724], ["S", "2a", 0.8505, 0, 0.7697]], "relaxed_in": "r²SCAN", "starting_structure": "a calculated one from the Alexandria database"}, "ground_state": {"method": "r²SCAN", "program": "dft", "energy_above_hull_meV_per_atom": 27, "magnetic_order": "none"}, "notes_on_the_results": {"notes": ["Of the 15.8 that the ions add to the mean permittivity, 6.58 comes from the vibration at 39 cm⁻¹ (kinetic energy 55% S and 43% Y), 1.37 from that at 217 cm⁻¹ (50% S, 33% Y and 18% Ca) and 1.28 from that at 200 cm⁻¹ (82% S and 18% Y). The polar vibrations' mean frequency, weighted by what each adds and taken over inverse squares, is 58 cm⁻¹.", "The lowest optical vibration's kinetic energy is 55% S and 43% Y, and the highest one's 87% S."]}, "run_times": {"this_property": ["r²SCAN DFPT Γ-point phonons, permittivity and Born charges with their ground state (12 atoms, 80 k-points, further k-points of its own for the field's response): 48 s on 16 vCPUs (AMD EPYC).", "r²SCAN DFPT Γ-point phonons with their ground state (12 atoms, 225 k-points): 72 s on 16 vCPUs (AMD EPYC).", "Together these used 32 vCPU-minutes."]}}